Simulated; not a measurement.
{"fragment": "PF2", "formula": "PF2", "face": "CoSi₂(111)", "about": "Part of a network of reactions for the thermal atomic layer deposition of CoSi2 on itself. The slab was cut from the crystal at rev-vdW-DF2's lattice (a = 5.349 Å), and is 10.7 Å thick, with its lowest 50% of atoms held and Si outermost. In rev-vdW-DF2 it had the lowest surface energy of 18 endings of 9 low-index faces that aren't polar, each in its smallest cell, at chemical potentials midway between those of the film's equilibria with its two neighbouring solids. In rev-vdW-DF2's tests of this slab with Cl, CO and an adatom, a finer k-mesh than the energies' moved an energy of adsorption by up to 0.02 eV (1.6%), a wider cell (where the site was the same) by 0.01 eV (1.2%), and more held layers by 0.09 eV (7.5%), where the percentages are of those energies' mean size.", "method": "Plane-wave PAW DFT. rev-vdW-DF2 made the structures and vibrations, from starts that learned potentials proposed, and r²SCAN+rVV10, optB88-vdW and RPBE are single points on those structures. optB88-vdW is close kin to rev-vdW-DF2, so their agreement shows little, and RPBE has no dispersion, so it binds large fragments too weakly. A star marks what is adsorbed. Each fragment is alone in its cell on a clean face, where a film that grows is crowded and rough. Energies are electronic, with no zero-point energy unless they say so. The slab is Co36Si72, with its lowest 54 atoms held, in a cell of 1.12 nm² by 27.5 Å, with a dipole correction. Its k-mesh is 2×2 shifted for structures and 3×3 shifted for energies, which are extrapolated from a Gaussian smearing of 0.2 eV. Each energy had a search for lower electronic states. rev-vdW-DF2's also tested for a magnet, and the other methods have spin only where it found one. Free molecules and solids were relaxed in rev-vdW-DF2 too, in cells and meshes of their own, and each method has one cutoff for them and the slab. Atoms count as bonded within 1.22 times the sum of their covalent radii plus 0.1 Å, and hollows of different stacking aren't told apart. Wavenumbers are with the slab held still, so by the reduced mass the stretch of a bond to one of its atoms is too low, by up to about half where that atom is much the lighter.", "search": "The learned potential PET-MAD relaxed 112 starts, which were made by docking it at random sites. It then tried 64 changes to the lowest. Another learned potential relaxed 144 more starts. DFT relaxed 3 of the proposed structures.", "known_errors": ["Against 9 binding energies of H, O and small molecules on Ru, Rh and Ir, derived from measurements, the mean absolute error was 0.33 eV (29% of the mean size) in rev-vdW-DF2, 0.49 (43%) in r²SCAN+rVV10, 0.33 (29%) in optB88-vdW and 0.29 (25%) in RPBE. In rev-vdW-DF2, all of them were too strong. RPBE's error is mostly that of NH₃ and two alkanes, which it binds too weakly or not at all. In rev-vdW-DF2, 7 differences between them of over 0.2 eV (0.61 on average) were 25% off, and 100% had the right sign. So rev-vdW-DF2 missed our pass mark (0.2 eV and 25%, with differences under 50% off and 85% right in sign). Trends between faces are barely tested. No measured case had a halogen, a precursor or a large ligand, or was on Mo or a compound.", "A random 75 early fragments were searched again, about three times as hard and from another seed. In rev-vdW-DF2 that found a state over 0.1 eV lower (3% of a mean formation energy) in 6 of them, by at most 0.8 eV. The larger ones among them had had about 50 to 65 starts on PET-MAD, where later ones have 112."], "first_starts_that_became_something_else_on_PET-MAD": {"PF* + F*": 37, "2 F* + P*": 1}, "formation_energy_eV": {"reaction": "2 HF(g) + PH3(g) → PF2* + 2.5 H2(g)", "rev-vdW-DF2": -1.47, "r²SCAN+rVV10": -1.78, "optB88-vdW": -1.5, "RPBE": -0.73, "range": "1.05 eV, 77% of their mean size (0.31 eV without RPBE)", "signs": "agree"}, "in_rev-vdW-DF2": {"bonded": "P to 1 Co and 1 Si", "bonds_to_the_slab_Å": {"P2–Co(s)": [2.08], "P2–Si(s)": [2.22]}, "own_bonds_Å": {"F1–P2": 1.59, "P2–F3": 1.59}, "bader_charge_e": -0.46, "bader_charges_e": {"F1": -0.79, "P2": 1.12, "F3": -0.79}, "work_function_eV": {"clean": 5.15, "with_it": 5.14}, "d_band_centre_of_the_bonded_atoms_when_clean_eV": -1.26, "largest_move_of_a_slab_atom_Å": 0.26, "wavenumbers_cm-1": "53 115 127 198 224 335 401 790 807", "poses_and_their_eV_above_it_on_the_structures_mesh": [["P to 1 Co and 1 Si", 0.0], ["P to 1 Co and 2 Si", 0.38], ["P to 1 Co and 2 Si", 0.62]], "structure_Å": "F1 0.00 0.00 2.55; P2 -0.48 -1.09 1.50; F3 -1.19 -2.06 2.55; Co(s) -1.13 -0.72 -0.44; Si(s) 1.03 -1.97 0.12"}, "run_times": ["a search for a fragment's poses with the learned potential PET-MAD (111 atoms): 514 s on 16 vCPUs (AMD EPYC).", "relaxations with a learned potential, and not DFT (111 atoms): 10 s on one shared H100.", "rev-vdW-DF2 relaxation of a slab, 4 runs (108 to 111 atoms): 32 to 230 s each on 16 vCPUs (AMD EPYC, Intel Xeon).", "rev-vdW-DF2 single point on a slab, with a search for lower electronic states, 3 runs (108 to 111 atoms): 19 to 303 s each on 16 vCPUs (AMD EPYC).", "r²SCAN+rVV10 single point on a slab, with a search for lower electronic states, 2 runs (108 to 111 atoms): 115 to 277 s each on 16 vCPUs (AMD EPYC, Intel Xeon).", "optB88-vdW single point on a slab, with a search for lower electronic states, 2 runs (108 to 111 atoms): 45 to 46 s each on 16 vCPUs (AMD EPYC).", "RPBE single point on a slab, with a search for lower electronic states, 2 runs (108 to 111 atoms): 34 to 42 s each on 16 vCPUs (AMD EPYC).", "rev-vdW-DF2 force constants of an adsorbate by finite differences in the DFT code (111 atoms): 267 s on 16 vCPUs (AMD EPYC)."]}